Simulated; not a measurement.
{"formula": "YCu2GaAl", "space_group": "P4/nmm", "property": "orbital make-up of the electronic states", "method": {"name": "r²SCAN, with Löwdin's projections of the states", "program": "our DFT code", "known_error": "In our tests on 61 crystals, our DFT code and VASP agreed within 0.05 eV on a centre and 1 point on a share nine times in ten, but another choice of orbitals often changes a share by 10 to 60% of itself, and typically moves a centre by 0.1 eV, or by 0.3 for an early metal's d and 0.7 for a metal's p."}, "notes": ["Our DFT code projects the states on free atoms' orbitals, made orthogonal by Löwdin's method, and our own script averages over energy, so counts and shares are approximate.", "A shell's centre is the mean energy of the middle 80% of its filled states, over all its element's atoms, and its marks are the means around their 10% and 90% points. Its count includes its share of the bonds, so a formally empty shell has one too.", "Energies are from the Fermi level, and states are counted down to −12 eV, or −17 for Y 4d, Ga 4s, Ga 4p and Al 3p. A shell may have gaps between its marks, so its centre is a mean and needn't be a level. Weight in a distant band can pull a mark far out, and the centre too.", "Densities of states are of both spins, and are converged to about 5%, except beside narrow peaks and in dips. Those at the Fermi level are averaged over about 0.1 eV, so beside a steep edge they take in its tail.", "The rest of the states lies in shells that aren't named, such as most elements' outer s, or in no orbital, as between the atoms. Most metals' empty p shells aren't projected on, so their neighbours' counts and shares take in part of that weight.", "The d shell of Y is wide enough to take in part of the neighbours' states, so its weight in the filled states and at the Fermi level can be too high."], "values": {"filled_shells": {"Y 4d": {"electrons_per_atom": 2.1, "centre_eV": -2.21, "lower_mark_eV": -6.4, "upper_mark_eV": -0.2}, "Cu 3d": {"electrons_per_atom": 9.7, "centre_eV": -3.45, "lower_mark_eV": -4.2, "upper_mark_eV": -2.6}, "Ga 4s": {"electrons_per_atom": 1.3, "centre_eV": -6.69, "lower_mark_eV": -8.6, "upper_mark_eV": -1.9}, "Ga 4p": {"electrons_per_atom": 2.7, "centre_eV": -2.56, "lower_mark_eV": -5.4, "upper_mark_eV": -0.4}, "Al 3p": {"electrons_per_atom": 2.5, "centre_eV": -3.02, "lower_mark_eV": -6.9, "upper_mark_eV": -0.5}}, "states_at_the_fermi_level_per_eV_per_atom": 0.47, "mean_states_per_eV_per_atom_in_ranges_from_the_fermi_level": {"−1.5 to 0 eV": 0.53, "−0.3 to 0 eV": 0.47, "0 to 0.3 eV": 0.41, "0 to 1.5 eV": 0.32}, "shares_at_the_fermi_level_percent": {"Y 4d": 38, "Ga 4p": 25, "Al 3p": 15, "Cu 3d": 11, "Ga 4s": 2, "the rest": 10}, "states_at_the_fermi_level_per_eV_per_atom_of_its_element": {"Y 4d": 0.88, "Cu 3d": 0.13, "Ga 4s": 0.045, "Ga 4p": 0.57, "Al 3p": 0.35}}, "structure": {"origin_choice": 2, "cell": {"a": 4.084, "c": 10.141}, "sites": [["Y", "2c", 0.25, 0.25, 0.2439], ["Cu", "2a", 0.75, 0.25, 0], ["Cu", "2c", 0.25, 0.25, 0.6361], ["Ga", "2c", 0.25, 0.25, 0.8706], ["Al", "2b", 0.75, 0.25, 0.5]], "relaxed_in": "r²SCAN", "starting_structure": "a calculated one from the Open Quantum Materials Database"}, "ground_state": {"method": "r²SCAN", "program": "our DFT code", "energy_above_hull_meV_per_atom": 13, "magnetic_order": "none"}, "notes_on_the_results": {"notes": ["Within 1.5 eV of the Fermi level the density of states, per eV and atom and averaged over about 0.1 eV, is highest (0.61) at −0.60 eV. Within 1.5 eV of the Fermi level it is lowest (0.18) at the upper end of that range."]}, "run_times": {"this_property": ["Our DFT code, r²SCAN single point with density of states (10 atoms, 324 k-points, 1,792-point k-mesh for the density of states): 16 s on 16 vCPUs (AMD EPYC)."]}}